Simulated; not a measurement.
{"film": "amorphous In–Ga oxide (In:Ga = 1:5)", "defect": "one added H", "method": "Plane-wave PAW DFT in VASP 6.6.1, with the potentials In_d, Ga_d_GW, Zn, O and H, at 450 eV, in a periodic amorphous cell of about 72 metal atoms, made self-consistent at the one k-point (¼, ¼, ¼). Each run begins with a rough one in PBEsol, which in a charged cell gives a BRMIX warning, as it starts from neutral atoms. Every run is a single point at a structure that r²SCAN relaxed in our DFT code, in a cell that a learned potential had quenched. A defect's structure is a minimum from a search about one site. It needn't be the lowest there, nor its charge the stable one. The cell has one defect for about 100 O, and a uniform background cancels any charge. Its O are matched to the perfect film's by the least movement, which also names any vacant site, and a distance from the defect is from the nearest of that site and its H. The O K edge is the absorption of X-rays by one O's 1s electron, in the dipole approximation, as the mean of three polarisations. The cell is made self-consistent, without spin, with a whole 1s electron or half of one taken from that O and from the cell, in the meta-GGA r²SCAN or LAK. With that density held, the empty levels are found at four special k-points. A line's energy is its level, plus the cost in total energy of the whole hole in the same functional, plus one constant for each method, which puts crystalline ZnO's highest peak at 537.6 eV, the median of seven published spectra, which span 1.1 eV. Lines are Gaussians, 1 eV wide at half height, and there are no vibrations or excitations of a second electron. Everything is for 528 to 548 eV. The edge is where the cross-section first reaches 0.25 Mb, the mean energy is weighted by it, and a peak is a maximum that stands out by 3% of the highest. An initial-state shift is the depth of r²SCAN's 1s level with no hole, less the mean in the perfect cell. For that, the levels of the half of the atoms that lie furthest from the defect are aligned with the perfect cell's. The O is the hydroxyl's, or at a vacancy the one within 4 Å whose level the vacancy changes most, up or down. It's compared with the O at the same site of the perfect film. A film's spectrum would be the mean over all its O. The initial-state shifts aren't corrected for the charged defect's periodic images or background. In, Ga and Zn count as bonded to O within 2.65, 2.35 and 2.5 Å, and to H within 2.45, 2.2 and 2.25, and H to O within 1.3.", "film's_making": "The film is modelled by 8 cubic, periodic and stoichiometric cells of 180 atoms, with no surface and no hydrogen of their own. A learned potential cooled each from a melt, at 10 K/ps from 1,900 to 700 K, at no pressure. r²SCAN relaxed the cells to zero pressure, though a cube keeps a shear stress of about 1 GPa, and aged them: it put a vacancy (neutral, and +2) or a proton at each O, or a hydride beside each metal atom, relaxed, undid that and relaxed again, and kept any form that was over 0.04 eV lower with no O–O or metal–metal bond. A wider search can still find lower ones. A sputtered or ALD film isn't made so, and its structure may differ.", "known_errors": "At three sites in r²SCAN with a whole hole, a 3×3×3 mesh in place of the four k-points changed the cross-section by 1% on average, and moved the edge and peaks by at most 0.1 eV, though a faint peak can come or go. No larger cell was tried, and no second code has repeated a spectrum.", "lab_check": "Six measured peaks of crystalline β-Ga₂O₃, In₂O₃ and Mg(OH)₂ were compared with our nearest ones. On the scale that we had fixed beforehand, from the highest peaks of ZnO and MgO, r²SCAN's with a whole hole were 1.0 eV off on average, or 30% of the peaks' spacing, which misses our bar of 15%. That matched different peaks of MgO, so after seeing the spectra we set the scale here on ZnO alone. On it the miss is 0.5 eV (15%) with a whole hole in either functional, which is no fresh test. Half a hole does as well on the oxides, but gives no separate first peak in the hydroxide. The heights weren't checked, and we found no measured spectrum of a film like these or of a defect.", "series": "O K edges: added H atoms in amorphous In–Ga oxide (In:Ga = 1:5)", "cell": {"name": "cell 2, site 84", "atoms_with_no_defect": "In12 Ga60 O108", "side_Å": 12.98, "film's_density_g/cm³": 5.5}, "charge": "+1", "hydrogen_is": "a hydroxyl", "atoms_within_4_Å_of_the_defect_or_described_below,_by_their_numbers_in_this_cell,_xyz_in_Å": "H 180: 0.00 0.00 0.00; O 158: 0.65 -0.76 0.08; O 149: -1.13 1.30 -0.14; Ga 22: 0.41 -0.95 2.02; Ga 58: 2.36 -0.13 -0.50; O 156: -1.28 -0.32 2.08; Ga 25: -1.74 0.66 -1.74; O 122: 2.11 1.70 -0.54; O 84: 1.35 0.93 2.32; In 0: -0.09 3.08 0.05; O 91: -0.33 0.98 -2.95; O 90: -2.05 -1.15 -2.07; In 5: -0.38 -2.50 -2.03; In 10: -2.53 1.33 1.58; O 137: -1.06 -3.18 -0.19; O 178: 3.36 -0.64 0.92; O 167: 2.82 -0.94 -2.07; O 160: -0.09 -2.92 2.17; O 173: -0.88 2.68 2.34; O 143: 1.40 -3.41 -1.04; Ga 60: 0.60 -3.81 0.68; O 133: -3.88 0.68 0.00; O 83: 1.78 -1.46 3.20", "O": "atom 158", "is": "a hydroxyl's O", "neighbours_(and_how_many_O_each_metal_has)": "Ga at 1.91 Å (4 O), Ga at 1.97 Å (5 O); H at 0.999 Å", "from_the_defect_Å": 1.0, "in_the_perfect_film": "Ga at 1.84 Å (4 O), Ga at 1.87 Å (5 O), In at 2.39 Å (6 O)", "moved_from_there_Å": 0.32, "initial-state_shift_in_r²SCAN_eV": 1.09, "of_which_the_change_from_the_perfect_film_eV": 1.39, "absorption_in_the_perfect_film": {"cross-section_in_Mb_at_every_0.5_eV_from_528_eV": {"r²SCAN, whole hole": "0.00 0.00 0.00 0.00 0.00 0.00 0.01 0.05 0.17 0.39 0.65 0.94 1.11 1.07 0.84 0.71 0.76 0.87 0.95 1.04 1.01 0.84 0.65 0.54 0.48 0.45 0.42 0.36 0.30 0.27 0.27 0.26 0.25 0.28 0.31 0.32 0.36 0.38 0.38 0.40 0.41", "r²SCAN, half a hole": "0.00 0.00 0.00 0.00 0.00 0.01 0.03 0.09 0.19 0.30 0.47 0.70 0.95 1.02 0.89 0.84 0.94 0.98 1.06 1.24 1.25 1.08 0.90 0.79 0.74 0.70 0.59 0.49 0.41 0.36 0.33 0.31 0.33 0.34 0.35 0.38 0.39 0.39 0.42 0.44 0.43", "LAK, whole hole": "0.00 0.00 0.00 0.00 0.00 0.00 0.01 0.06 0.19 0.40 0.66 0.94 1.09 1.04 0.84 0.73 0.78 0.85 0.91 0.99 0.95 0.79 0.61 0.51 0.45 0.41 0.39 0.36 0.30 0.27 0.27 0.27 0.26 0.28 0.31 0.32 0.35 0.37 0.37 0.38 0.39"}, "peaks_in_eV_(and_Mb)": {"r²SCAN, whole hole": "534.1 (1.13), 537.6 (1.05)", "r²SCAN, half a hole": "534.4 (1.03), 537.8 (1.28)", "LAK, whole hole": "534.1 (1.10), 537.6 (0.99)"}, "edge_eV": {"r²SCAN, whole hole": 532.19, "r²SCAN, half a hole": 532.31, "LAK, whole hole": 532.16}, "mean_energy_eV": {"r²SCAN, whole hole": 538.39, "r²SCAN, half a hole": 538.75, "LAK, whole hole": 538.36}}, "absorption_with_the_defect": {"cross-section_in_Mb_at_every_0.5_eV_from_528_eV": {"r²SCAN, whole hole": "0.00 0.00 0.00 0.00 0.00 0.00 0.00 0.00 0.00 0.00 0.01 0.06 0.18 0.39 0.64 0.87 0.97 0.92 0.90 0.99 1.22 1.56 1.76 1.65 1.24 0.85 0.69 0.57 0.47 0.40 0.35 0.31 0.29 0.27 0.26 0.26 0.29 0.33 0.34 0.36 0.39", "r²SCAN, half a hole": "0.00 0.00 0.00 0.00 0.00 0.00 0.00 0.00 0.00 0.01 0.03 0.10 0.18 0.29 0.44 0.61 0.77 0.79 0.71 0.74 0.85 0.95 1.12 1.49 1.83 1.83 1.54 1.14 0.90 0.75 0.61 0.51 0.43 0.37 0.33 0.34 0.39 0.39 0.39 0.42 0.43", "LAK, whole hole": "0.00 0.00 0.00 0.00 0.00 0.00 0.00 0.00 0.00 0.00 0.01 0.05 0.16 0.37 0.61 0.84 0.96 0.94 0.93 0.99 1.19 1.52 1.70 1.60 1.23 0.84 0.68 0.57 0.46 0.39 0.34 0.31 0.30 0.28 0.27 0.27 0.29 0.33 0.35 0.35 0.38"}, "peaks_in_eV_(and_Mb)": {"r²SCAN, whole hole": "536.0 (0.97), 539.1 (1.77)", "r²SCAN, half a hole": "536.3 (0.81), 540.2 (1.88)", "LAK, whole hole": "539.1 (1.71)"}, "edge_eV": {"r²SCAN, whole hole": 534.18, "r²SCAN, half a hole": 534.32, "LAK, whole hole": 534.23}, "mean_energy_eV": {"r²SCAN, whole hole": 539.55, "r²SCAN, half a hole": 540.35, "LAK, whole hole": 539.59}}, "change_from_the_perfect_film_eV": {"edge": {"r²SCAN, whole hole": 1.99, "r²SCAN, half a hole": 2.02, "LAK, whole hole": 2.07}, "mean energy": {"r²SCAN, whole hole": 1.16, "r²SCAN, half a hole": 1.6, "LAK, whole hole": 1.23}}, "run_times": ["r²SCAN ground state, with core levels and field gradients, in VASP, 2 runs (180 to 181 atoms): 622 to 780 s each on 16 vCPUs (AMD EPYC, Intel Xeon).", "r²SCAN single point with a core hole, and its absorption at that density, in VASP, 2 runs (180 to 181 atoms): 1,492 to 2,386 s each on 16 vCPUs (Intel Xeon).", "r²SCAN single point with half a core hole, and its absorption at that density, in VASP, 2 runs (180 to 181 atoms): 2,364 to 2,571 s each on 16 vCPUs (AMD EPYC, Intel Xeon).", "LAK single point with a core hole, and its absorption at that density, in VASP, 2 runs (180 to 181 atoms): 1,983 to 2,186 s each on 16 vCPUs (Intel Xeon).", "LAK ground state, with core levels and field gradients, in VASP, 2 runs (180 to 181 atoms): 851 to 952 s each on 16 vCPUs (AMD EPYC)."]}